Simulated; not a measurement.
{"formula": "LaAs2", "space_group": "P2_1/c", "property": "point defect", "of": {"defect": "S on As's site", "site": ["As", "4e", 0.4649, 0.15, 0.6704]}, "method": {"name": "r²SCAN+rVV10 supercell at one k-point, searched from several starting structures in PBEsol, corrected for its size, and set against HSE06's band edges", "program": "VASP 6.6.1, with our DFT code for the band edges and the permittivity, and pydefect 0.10.1 for the correction"}, "notes": ["Charges from +1 to −1 were calculated, in a supercell of 48 atoms whose images lie 11.0 Å apart. There, at one mean-value k-point, away from Γ, VASP relaxed eleven defect structures with PBEsol, and then, with r²SCAN+rVV10, the best at each charge that the defect held. A relaxation stops, often at its first step in the second functional, once it is predicted to gain under 4 meV more in the first or 8 meV in the second, and that gain is counted. One that runs out of steps may have up to 50 meV left. The size correction (after Kumagai and Oba) uses a static permittivity of 19 to 27 by axis. Of two sites it is on the one that is lowest at a charge of +1, by 0.53 eV in PBEsol. Its other charges were started only there, and on another site its levels may differ."], "caution": "Some of these results are doubtful; see the notes after them.", "values": {"host_band_gap_eV": 0.4, "stable_charges": [1, -1], "further_charges_may_be_stable": true, "transition_levels": [{"charges": "+1/-1", "above_valence_band_eV": 0.06, "below_conduction_band_eV": 0.34}], "formation_energy_with_fermi_level_at_valence_band_top_eV": {"+1": 1.06, "-1": 1.18}, "formation_energy_with_fermi_level_in_mid_gap_eV": 0.98, "growth_for_these_energies": {"favours_the_defect": "most", "chemical_potentials_from_elements_at_0_K_eV": {"S": -2.03, "As": 0.0}, "in_equilibrium_with": ["solid LaAsS"]}}, "structure": {"cell": {"a": 4.24, "b": 6.935, "c": 10.683, "beta": 106.6}, "sites": [["La", "4e", 0.0877, 0.1847, 0.361], ["As", "4e", 0.284, 0.6228, 0.4506], ["As", "4e", 0.4649, 0.15, 0.6704]], "relaxed_in": "r²SCAN+rVV10", "starting_structure": "a calculated one from the Materials Project"}, "ground_state": {"method": "r²SCAN+rVV10", "program": "our DFT code", "energy_above_hull_meV_per_atom": 0, "magnetic_order": "none"}, "notes_on_the_results": {"notes": ["Aligned by the mean electrostatic potential, HSE06's valence-band top lies 0.06 eV below r²SCAN+rVV10's, and its conduction-band bottom 0.06 eV above r²SCAN+rVV10's, whose gap is 0.28 eV with the supercell's settings. Unless it is said below, a deep level stays put while those edges move, so its depth changes by that edge's shift.", "The level (+1/−1) takes more than one electron at once, but there the charge 0 lies 0.05 eV higher by a hydrogen-like estimate, so near that a negative U isn't shown.", "At a charge of +1, it has 1 As at 2.38 Å, where As had 1 As at 2.46 Å. At a charge of −1, it has 5 La at 2.94 to 3.17 Å and 3 As at 3.25 to 3.57 Å, where As had 2 As at 2.46 to 3.45 Å and 4 La at 3.06 to 3.24 Å, and lies 0.4 Å off the site.", "Much of the conduction-band bottom lies on La, whose 4f levels r²SCAN+rVV10 misplaces, so the defect's levels are less sure than usual.", "The level (+1/−1) lies so near the valence-band top that the charge +1 may not be stable. Only the nearest neighbours are listed, so longer bonds may be left out.", "The remaining notes are on the crystal's structure and ground state.", "In r²SCAN+rVV10, a gap as narrow as this crystal's is often half the real one, or less."], "on_the_method": {"known_error": "Twenty donors' levels were 0.15 eV from measured ones on average, but the seven deeper than 0.1 eV were 0.4 off and the worst 1.4; formation energies were 0.5 eV off for Schottky and Frenkel pairs, nearly all in halides, and a like calculation of neutral oxygen vacancies was 0.8 eV off."}}, "run_times": {"this_property": ["Our DFT code, r²SCAN single point, 2 runs (12 atoms): 11 s (36 k-points) and 24 s (126 k-points) on 4 vCPUs (AMD EPYC).", "Our DFT code, r²SCAN single point with band energies, 2 runs (12 atoms, 72 k-points): 12 s (bands at 47 k-points) and 20 s (bands at 157 k-points) on 16 vCPUs (AMD EPYC).", "Our DFT code, r²SCAN single point with band energies (12 atoms, 72 k-points, bands at 10 k-points): 15 s on 4 vCPUs (AMD EPYC).", "Our DFT code, HSE06 single point with band energies (12 atoms, 48 k-points, bands at 7 k-points): 5.4 min on 16 vCPUs (Intel Xeon).", "Our DFT code, r²SCAN single point with band energies (12 atoms, 72 k-points, bands at 4 k-points): 26 s on 4 vCPUs (Intel Xeon).", "Our DFT code, r²SCAN DFPT Γ-point phonons, permittivity and Born charges with their ground state (12 atoms, 72 k-points, further k-points of its own for the field's response): 2.4 min on 16 vCPUs (Intel Xeon).", "pydefect, finite-size charge corrections, 10 runs: 1 to 2 s each on 4 vCPUs (AMD EPYC), summing to 19 s.", "Its runs, timed or not, include those on the perfect crystal, and any on an element, but not those behind its hull of competing phases."]}}